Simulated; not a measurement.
{"material": "amorphous SiO₂/largely crystalline HfO₂ with an oxide layer of 75% Sr and 25% Zr", "family": "dipole layers between amorphous silica and largely crystalline hafnia", "design": {"dopant": "Sr", "codopant": "Zr", "share": 25}, "added_cations_1e14_per_cm2": {"Sr": 5.44, "Zr": 1.81}, "method": "Learned potentials made this structure. NEP89 quenched the two films, and PET-MAD relaxed them, and then, with every mass set to 25 u, melted the middle of the stack at 5000 K, held it at 3200 K for 4.5 ps, cooled it to 1400 K in 9 ps and then to 100 K, and relaxed it. r²SCAN in our DFT code at 500 eV (PAW, Γ point, dipole correction) then relaxed it for up to 12 steps, towards 0.12 eV/Å. Atoms tagged 0 stayed where the potentials put them, and those tagged 2 moved as one body. The undoped stacks' and crystalline oxides' values were calculated beforehand in our DFT code, with the same PAW files. A threshold shift is the vacuum step of a blank, which is the same stack with a layer of HfO₂, less this stack's.", "check_against_measurements": {"summary": "This method missed its check against measured shifts twice. At first, against the stack with no layer, only three of La, Al, Y, Mg and Sc had the right sign, where four were asked. The blank was brought in after that, and Ti, Ta, Sr and three lanthanides were tried, the last with Y standing in for them in the melt. Differences between layers were then 0.32 V off (root mean square), where 0.25 was allowed and predicting no change gives 0.44. Against the blank, ten of the 11 shifts were too negative, and two of the three measured as positive weren't reproduced. The most negative shift was about twice the largest reported for it, and for the four new elements with negative measured shifts, differences were no better than predicting none. So the check supports a large change's direction, and not its size. Most measured doses are unknown, and two values are inferred from abstracts. The other elements, and the gap, thickness and energy, are unchecked.", "properties": {"threshold shift": {"bar": "missed, with differences between layers 0.32 V off, where 0.25 was allowed and predicting no change gives 0.44, and two of three measured positive shifts not reproduced", "least_change_taken_as_resolved": "0.75 V"}}}, "limits": "There is no silicon channel, gate metal or fixed charge, and the layer was put at the interface by hand. The potentials have no explicit long-range electrostatics. PET-MAD's energies favour large dipoles more than r²SCAN's do, so it probably exaggerates differences between layers. The slab's free faces can set its gap. The melt's height is fixed by an assumed volume for each oxide, which the added thickness mostly repeats.", "zero_of_the_shifts": "The blank only adds HfO₂ to HfO₂, which should shift nothing, yet its vacuum step lies 0.26 ± 0.05 V from that of the stack with no layer, for an unknown cause. So the zero of these shifts is unsure by about that much, and those from the blank were mostly more negative than the measured ones.", "cells": 128, "threshold_shift_V": {"mean": -1.057, "standard_error": 0.075}, "added_thickness_angstrom": {"mean": 2.513, "standard_error": 0.022}, "slab_gap_r2SCAN_plus_HSE06_opening_eV": {"mean": 4.843, "standard_error": 0.04}, "energy_per_cation_from_crystalline_oxide_eV": {"mean": -0.804, "standard_error": 0.029}, "single_cells_shifts_V": [-0.16, -0.71, -0.41, -2.21, -1.25, 0.13, -1.42, -1.32, -1.48, -1.75, 0.16, -1.29, -2.16, -1.08, -1.67, -1.09, -1.08, -1.77, 0.25, -0.53, -2.68, -1.37, -0.28, -0.52, 0.03, -1.47, -2.55, -0.31, -0.26, 0.32, 0.05, -1.85, -2.29, 0.19, 0.35, -1.19, -1.36, 0.21, -0.99, -2.81, -1.51, 0.25, -2.28, -0.6, -1.26, -0.51, -0.24, 0.08, -2.2, -0.93, -1.2, -2.78, -0.79, -0.82, -0.31, -1.54, -1.37, -0.19, -0.63, -2.01, -0.58, -0.59, -0.7, -2.8, -1.26, -1.55, -1.64, -2.5, -1.26, -1.58, -1.37, -0.29, -0.2, -0.89, -2.09, -1.64, -0.88, -1.94, -2.53, -2.64, -1.26, 0.36, -0.49, -2.13, -1.26, -0.55, -1.15, -0.29, -1.07, -1.02, -1.05, -0.83, -0.82, 0.76, -1.4, -0.58, -1.03, 0.54, -1.22, -1.34, -0.94, -1.32, -1.68, -0.31, 0.68, -1.06, -0.4, -0.53, -2.78, -0.8, 0.3, -2.5, -1.27, -0.68, -1.11, 0.06, -1.52, -2.08, -1.61, -1.13, -1.53, -1.0, 0.21, -0.6, -0.91, -2.78, -1.34, -1.47], "report": "Means over 128 cells, each ± its standard error. Learned potentials melted, quenched and relaxed them, and r²SCAN relaxed their middles further.\nThreshold shift from the blank: −1.06 ± 0.07 V. Single cells scatter by 0.85 V, with quartiles of −1.53, −1.08 and −0.50 V.\nThat is a dipole of −0.39 ± 0.03 D for each added cation, counted positive where the hafnia's side is positive.\nFrom the stack with no layer, the shift would be −0.79 ± 0.08 V. The check against measurements didn't settle which zero is better.\nFormal ionic charges on the same atoms, with no electronic screening, would give −1.38 ± 0.29 V from the blank.\nIn 4 of the cells, HSE06 at fixed atoms moves the shift by −0.01 ± 0.01 V. That isn't included.\nMeasured with Sr alone, in other stacks: the most negative of five caps of unknown dose (Kirsch et al., Applied Physics Letters, 2008), whose shifts were 0.25 to 0.6 V in size (Sivasubramani et al., VLSI Symposium 2007).\nNo measured shift was compared for Zr.\nSr: effective coordination number 5.2, with Sr–O bonds of 2.53 Å. Of its oxygens, 53% also bind Si and 53% Hf. Its depths have a standard deviation of 2.1 Å.\nZr: effective coordination number 5.0, with Zr–O bonds of 2.07 Å. Of its oxygens, 35% also bind Si and 59% Hf. Its depths have a standard deviation of 1.7 Å.\nAgainst the stack with no layer, Si–O–Si bridges change by −1.8 ± 0.2 a cell, and oxygens on just one Si by +3.7 ± 0.3. Against the blank, whose HfO₂ itself opens about two bridges, they change by +0.3 ± 0.2 and −0.4 ± 0.3.\nThickness added to the stack with no layer: +2.51 ± 0.02 Å. The melt was held 2.59 Å taller, by an assumed 35.6 Å³ for each added cation with its oxygen, so this thickness mostly repeats an input.\nGap of the whole slab: 4.84 ± 0.04 eV, against 5.09 in the blank. It is r²SCAN's mean of 3.81 eV, plus the 1.03 eV that HSE06 adds in 4 of the cells.\nIn r²SCAN the highest filled state lies 94% on O, with 26% in the two unmelted outer layers. In r²SCAN the lowest empty state lies 53% on O, 26% on Hf, 11% on Si, 5% on Sr, with 52% in the two unmelted outer layers. A state's shares are as our DFT code divides it among the atoms, and another division would give other shares.\nEnergy to take in a cation from SrO (space group 225, relaxed in r²SCAN in VASP) and ZrO₂ (space group 14, relaxed in r²SCAN in VASP): −0.80 ± 0.03 eV. It includes what the fast quench leaves in the glass.\nr²SCAN's root mean square force on the melted atoms was 0.25 eV/Å before it relaxed them. The largest force left in a cell has a median of 0.10 eV/Å, and is at most 1.25.", "run_times": ["melt and quench of 2 cells with the learned potential PET-MAD, 64 runs (162 atoms): 3,407 to 6,170 s each on 4 vCPUs (AMD EPYC).", "r²SCAN relaxation in our DFT code, 128 runs (162 atoms): 111 to 1,262 s each on 16 vCPUs (AMD EPYC, Intel Xeon).", "HSE06 single point in our DFT code, 4 runs (162 atoms): 439 to 702 s each on 16 vCPUs (AMD EPYC)."]}